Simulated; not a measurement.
{"formula": "Ag2TiV2S6", "space_group": "C2/m", "property": "effective masses", "method": {"name": "r²SCAN without spin–orbit coupling or phonons, as the bare bands' conductivity masses, averaged over each edge's carriers at 300 K", "program": "The DFT code and BoltzTraP2 26.3.1", "known_error": "We have no test on magnets, whose masses depend strongly on the functional."}, "notes": ["A carrier's mass is the harmonic mean over directions.", "The distance to the next band is the least at one k-point, among the states within 0.1 eV of the edge.", "The moments are held in their order, which a real crystal may have lost at 300 K. Another order, even of nearly the same energy, can halve or double a heavy mass.", "Values are capped at 50 mₑ. A heavier mass is only rough, and the interpolation's noise can make it far too light.", "The remaining notes are on the crystal's structure and ground state.", "r²SCAN can choose the wrong magnetic order, or give one to a crystal that really has none."], "caution": "Some of these results are doubtful; see the notes after them.", "values": {"electron_mass_mₑ": 3.0, "electron_masses_by_direction_mₑ": {"along b": 2.0, "normal to the bc plane": 2.9, "along c": 5.7}, "electron_density_of_states_mass_mₑ": 3.3, "effective_density_of_conduction_states_at_300_K_per_cm3": 1.5e+20, "distance_to_the_next_conduction_band_of_its_spin_eV": 0.34, "hole_mass_mₑ": 2.6, "hole_masses_by_direction_mₑ": {"along a": 1.4, "along b": 2.2, "normal to the ab plane": "over 50"}, "hole_density_of_states_mass_mₑ": 3.9, "effective_density_of_valence_states_at_300_K_per_cm3": 2e+20, "distance_to_the_next_valence_band_of_its_spin_eV": 0.25}, "structure": {"cell": {"a": 5.962, "b": 10.366, "c": 7.659, "beta": 105.99}, "sites": [["Ag", "4g", 0, 0.1748, 0], ["Ti", "2c", 0, 0, 0.5], ["V", "4h", 0, 0.3536, 0.5], ["S", "4i", 0.403, 0, 0.6985], ["S", "8j", 0.0985, 0.1714, 0.3198]], "relaxed_in": "r²SCAN", "starting_structure": "a calculated one from the Alexandria database"}, "ground_state": {"method": "r²SCAN", "program": "dft", "energy_above_hull_meV_per_atom": 20, "magnetic_order": "antiferromagnetic", "kind_of_order_is_decided_in_this_method": false}, "notes_on_the_results": {"notes": ["Holes: 1.40 mₑ along a, 2.25 along b and 110 normal to the ab plane, with a harmonic mean of 2.57. Their density-of-states mass, with all bands and valleys, is 3.95 mₑ. At the edge's own wavevector, the next band of its spin lies 0.46 eV lower. Among the states within 0.1 eV of the edge, that vertical distance falls to about 0.25 eV.", "HSE06 puts a band edge in another valley, so the masses may differ from these.", "The gap of these bands, 0.12 eV, is well under HSE06's, 0.61, but HSE06 can overstate the gaps of such compounds, so either may be the nearer.", "The real crystal may be a metal, without these band edges.", "The magnetic cell is twice as large as the crystal's primitive cell. That folds the bands, so the next band can be the same one, brought from another wavevector.", "The remaining notes are on the crystal's structure and ground state.", "The magnetic order is undecided, since the lowest states are too close to rank with confidence.", "Calculated moments can open a gap as narrow as this crystal's in one that is really a metal, as r²SCAN's do in TaSe₂, though a real gap may also be wider."]}, "run_times": {"this_property": ["r²SCAN single point with band energies, 6 runs (22 atoms, 225 k-points, spin-polarised): from 40 s (bands at 1 k-point) to 2.1 min (bands at 320 k-points) on 16 vCPUs (AMD EPYC), summing to 8.4 min.", "BoltzTraP2, band interpolation and Boltzmann transport (22 atoms, 12 bands, 409 irreducible k-points): 10 s on 4 vCPUs (AMD EPYC).", "Together these used 2.3 vCPU-hours."]}}